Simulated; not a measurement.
{"formula": "C8H7FO2", "space_group": "P2_1/c", "property": "spin–orbit splittings at the band edges", "method": {"name": "r²SCAN with spin–orbit coupling", "program": "dft", "known_error": "In our tests on 11 semiconductors with no atom heavier than tellurium, r²SCAN's split-off energies were typically 5% under the measured ones (in Carrier and Wei, arXiv:cond-mat/0403409), while its gaps are usually too narrow, and its spin splittings have had only one test against measurement (Sakano et al., arXiv:1205.3005)."}, "notes": ["The bands, and so the gap, were made self-consistent with spin–orbit coupling, with no atom moved.", "The crystal has an inversion, which with time reversal keeps every level twofold, so no band's spins are split.", "Coordinates of k are in the reciprocal axes of the conventional cell.", "The remaining notes are on the crystal's structure and ground state.", "In a crystal of molecules, the gap in r²SCAN+rVV10 was typically 35 to 45% narrower than by G₀W₀ in our tests."], "values": {"r²SCAN_gap_without_the_coupling_eV": 2.69, "r²SCAN_gap_with_the_coupling_eV": 2.69, "valence_top_at": "Γ", "conduction_bottom_at": "zone-boundary point k = (0.5, 0, 0)", "valence_spin_splitting_meV": 0, "valence_spin_splitting_coefficient_α_eV_Å": 0, "conduction_spin_splitting_meV": 0, "conduction_spin_splitting_coefficient_α_eV_Å": 0}, "structure": {"cell": {"a": 3.673, "b": 14.034, "c": 13.419, "beta": 105.53}, "sites": [["C", "4e", 0.0341, 0.2338, 0.0823], ["C", "4e", 0.0748, 0.2023, 0.5037], ["C", "4e", 0.1274, 0.6398, 0.4466], ["C", "4e", 0.1468, 0.2357, 0.6857], ["C", "4e", 0.1817, 0.5716, 0.3662], ["C", "4e", 0.2228, 0.1113, 0.5296], ["C", "4e", 0.2919, 0.1457, 0.7122], ["C", "4e", 0.3253, 0.0861, 0.6324], ["H", "4e", 0.0886, 0.0378, 0.1714], ["H", "4e", 0.1226, 0.7058, 0.5962], ["H", "4e", 0.1199, 0.2168, 0.2468], ["H", "4e", 0.2552, 0.063, 0.4698], ["H", "4e", 0.2802, 0.6066, 0.3057], ["H", "4e", 0.3778, 0.516, 0.4037], ["H", "4e", 0.3779, 0.1216, 0.7916], ["O", "4e", 0.0272, 0.727, 0.0958], ["O", "4e", 0.2194, 0.6149, 0.5392], ["F", "4e", 0.4675, -0.0021, 0.6573]], "relaxed_in": "r²SCAN+rVV10", "starting_structure": "a measured one from the Crystallography Open Database"}, "ground_state": {"method": "r²SCAN+rVV10", "program": "dft", "energy_above_hull_meV_per_atom": 219, "magnetic_order": "none"}, "notes_on_the_results": {"notes": ["Without the coupling, neither edge is a threefold level that lies clear of the other bands, so no split-off energy is given.", "The remaining notes are on the crystal's structure and ground state.", "Its volume ends 5% smaller than in the measured structure from which it began. The calculation leaves out thermal and zero-point expansion."]}, "run_times": {"this_property": ["r²SCAN single point, 2 runs (72 atoms): 7 s (20 k-points) and 13 s (56 k-points) on 16 vCPUs (AMD EPYC).", "r²SCAN single point with band energies, 2 runs (72 atoms, 20 k-points): 12 s (bands at 28 k-points) and 46 s (bands at 91 k-points) on 16 vCPUs.", "r²SCAN+SOC single point with band energies (72 atoms, 20 k-points, with a search for the band edges over many further k-points): 20 s on 16 vCPUs (AMD EPYC).", "Together these used 26 vCPU-minutes."]}}